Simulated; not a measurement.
{"formula": "VMoO5", "space_group": "P4/nmm", "property": "relaxed structure and ground state", "method": {"name": "AM05", "program": "VASP 6.6.1", "in_general": "The crystal is relaxed with density functional theory in VASP, a plane-wave PAW code, using AM05, a GGA functional, with spin. DFT starts from a learned potential's guess (PET-MAD or PET-OMat) where that lies near the starting structure, and from the starting structure too where the guess goes far. A few collinear magnetic orders are tried wherever a moment survives, and the relaxation keeps the starting symmetry unless such an order lowers it. All this is at 0 K, for perfectly ordered crystals, without zero-point energy, spin–orbit coupling, a Hubbard U or long-range dispersion forces. VASP gives the energies, forces and stresses, and our own optimiser moves the atoms and the cell, with the stress corrected for the finite cutoff."}, "structure": {"origin_choice": 2, "cell": {"a": 6.587, "c": 4.774}, "sites": [["V", "2c", 0.25, 0.25, 0.3192], ["Mo", "2a", 0.75, 0.25, 0], ["O", "2c", 0.25, 0.25, 0.6512], ["O", "8i", 0.25, 0.5315, 0.2163]], "relaxed_in": "AM05", "starting_structure": "a measured one from the Crystallography Open Database", "before_relaxation": {"space_group": "P4/n", "origin_choice": 2, "cell": {"a": 6.608, "c": 4.265}, "sites": [["V", "2c", 0.25, 0.25, 0.3395], ["Mo", "2a", 0.25, 0.75, 0], ["O", "2c", 0.25, 0.25, 0.7327], ["O", "8g", 0.0377, 0.7034, 0.7597]]}}, "values": {"volume_Å3_per_atom": 14.8, "density_g_per_cm3": 3.64, "band_gap_eV": 0.45, "least_direct_gap_eV": 0.46, "magnetic_order": "antiferromagnetic", "net_spin_moment_μB_per_formula_unit": 0.0, "largest_atomic_spin_moment_μB": 0.4}, "measured": ["The calculation began from the structure of COD 1535988 (Acta Chemica Scandinavica 20, 722, 1966)."], "notes_on_the_results": {"notes": ["Relaxed VMoO₅: space group P4/nmm, 14 atoms in the primitive cell, 14.80 Å³ per atom, 3.64 g/cm³", "The crystal began in space group P4/n with 14 atoms in the primitive cell, and ended within 0.03 Å of this higher symmetry.", "Neighbours: V has 5 O (1 at 1.59 and 4 at 1.92 Å) [VO₅ square pyramid]. Mo has 4 O at 1.77 Å [MoO₄ tetrahedron]. O1 has 1 V at 1.59 Å. O2 has 1 Mo at 1.77 Å and 1 V at 1.92 Å (Mo–O–V 159°). The shortest V–Mo distance is 3.63 Å.", "The strongest bonds, judged by their lengths, form layers, and the shortest contact between those is V–O at 3.19 Å.", "DFT ends in this structure both from the starting structure and from a learned potential's guess.", "Elemental O couldn't be calculated in AM05, so there is no formation energy.", "Magnetism: antiferromagnetic, with no net moment. Spins are parallel out to 4.77 Å, and opposed in all of the V–V pairs at 4.97 Å and in all at 5.57 Å. The spins form alternating (100) layers, 3.3 Å apart. The moments within atomic spheres, whose radii are about 0.4 of each atom's shortest bond and so grow with it, are V ±0.40, O1 ±0.05 μB.", "No state is clearly lower than this one, of those found from 13 collinear starts. On the structure relaxed from parallel spins, rougher runs with fewer k-points give the states these energies in meV per V, by the share of V–V pairs that are opposed: all at 4.75 Å and none at 4.95 Å, −41; this order (none at 4.75 Å and all at 4.95 Å), −40; all at 4.75 Å and all at 4.95 Å (0.2 μB on V), −0.2; parallel (0.1 μB on V), 0. With each relaxed and with the full k-points, this state lies 43 meV per V below parallel spins. The list leaves out further states, from +6.3 up. In the list, the states at −0.2 and 0 are metals.", "Band gap (AM05): 0.45 eV, indirect, from A to M. The least direct gap is 0.46 eV, at M."]}, "run_times": {"this_calculation": ["VASP, AM05 single point, 10 runs (14 atoms, light settings): from 35 s (24 k-points, spin-polarised) to 92 s (72 k-points, spin-polarised) on 16 vCPUs, summing to 11 min.", "VASP, AM05 single point, 6 runs (28 atoms, spin-polarised, light settings): from 2.4 min (36 k-points) to 3.8 min (32 k-points) on 32 vCPUs, summing to 19 min.", "The learned potential PET-OMat, finite-difference Hessian to precondition DFT's relaxation, 15 runs: from 10 s to 13 s (both of those: 14 atoms) on 4 vCPUs (AMD EPYC), summing to 2.7 min.", "VASP, AM05 relaxation, 13 runs (14 atoms): from 5.3 min (128 k-points, spin-polarised, 3 steps) to 57 min (128 k-points, spin-polarised, 11 steps) on 16 vCPUs, summing to 3.9 h.", "VASP, AM05 relaxation, 2 runs (28 atoms, spin-polarised): 8.0 min (64 k-points, 3 steps) and 30 min (36 k-points, 7 steps) on 32 vCPUs.", "VASP, AM05 single point with band energies (14 atoms, 128 k-points, bands at 96 k-points, spin-polarised): 7.2 min on 16 vCPUs (AMD EPYC).", "Together these used 98 vCPU-hours."]}}